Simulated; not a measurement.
{"formula": "Rh2AuZn3", "space_group": "P4/mmm", "property": "optical response and colour of a metal", "method": {"name": "r²SCAN", "program": "dft", "known_error": "In our tests on 21 metals, its reflectance near 633 nm missed the measured one by 4 percentage points in the median, but by 19 to 28 in copper, TiN and AuAl₂, and in an earlier test by 38 in VN."}, "notes": ["The spectrum is that of independent particles, without local fields or spin–orbit coupling. The free electrons' damping isn't calculated, but taken as 0.1 eV. The transitions between bands are smeared by 0.1 eV, and their lifetimes, which would smooth peaks and dips, are left out.", "A reflectance is a flat surface's at normal incidence, and the colour is that of its mirror reflection in daylight. They and ε are means over polarisations. The film is free-standing and has that mean ε, and the sunlight is AM1.5G. The sphere is far smaller than the wavelength, and a value for a range is a mean over photon energy.", "The lowest plasmon is taken as the first energy at which ε₁ rises through zero with an ε₂ under 2, or under 5 if that zero is sharp."], "structure": {"cell": {"a": 3.081, "c": 8.855}, "sites": [["Rh", "2g", 0, 0, 0.3356], ["Au", "1a", 0, 0, 0], ["Zn", "1d", 0.5, 0.5, 0.5], ["Zn", "2h", 0.5, 0.5, 0.1843]], "relaxed_in": "r²SCAN", "starting_structure": "a calculated one from the Alexandria database"}, "values": {"unscreened_plasma_energy_of_free_electrons_eV": 5.34, "least_unscreened_plasma_energy_over_polarisations_eV": 4.78, "polarisation_of_plasmon_and_onset": "across c", "lowest_plasmon_eV": null, "interband_onset_eV": null, "reflectance_percent": {"450 nm": 53, "550 nm": 58, "633 nm": 61, "650 nm": 61}, "permittivity_at_633_nm": {"ε1": -6.7, "ε2": 19}, "interband_ε2": {"0.5 eV": 46, "0.75 eV": 45, "1 eV": 33, "1.25 eV": 26, "1.5 eV": 25, "2 eV": 18, "3 eV": 9.9, "5 eV": 6.1}, "plasmonic_quality_−ε1/ε2_at_633_nm": 0.35, "colour_CIELAB": {"L*": 81, "a*": 0, "b*": 5, "C*": 5}, "sunlight_absorbed_by_an_opaque_piece_percent": 37, "daylight_through_a_10_nm_film_percent": 26, "width_of_hyperbolic_range_eV": 0.0, "absorption_of_a_small_sphere_in_water_um2_per_um3": {"400 to 700 nm": 20, "700 to 1350 nm": 5.1}, "mean_interband_ε2_from_800_to_2500_nm": 35}, "ground_state": {"method": "r²SCAN", "program": "dft", "energy_above_hull_meV_per_atom": 21, "magnetic_order": "none"}, "notes_on_the_results": {"notes": ["The free electrons' plasma energy is 5.34 eV (5.6 across c and 4.8 along c). The plasmon is given for light polarised across c, where the crystal conducts best. That polarisation's ε₁ first rises through zero at 4.44 eV, but with an ε₂ of 6.3 that is too damped to count as a plasmon. That polarisation has no plasmon up to 24 eV.", "Up to 8 eV, the mean ε₂ of the transitions between bands has a local peak of 9.2 at 4.6 eV. For light polarised across c, the ε₂ of the transitions between bands is already over 1 at 0.3 eV, the lowest energy that is looked at, so no onset is given.", "At 633 nm, depending on the polarisation, it reflects 63% across c and 57% along c, a contrast of 6 points.", "The absorption of a small sphere of it in water has no strong, clear peak between 0.5 and 5 eV, but rises to 66 μm² per μm³ by 5 eV. The sphere's plasmon needs ε₁ near −3.5 and a small ε₂.", "From 4.66 eV to 5.69 eV, ε₁ is negative for one polarisation and positive for another, and that is the widest of several such stretches. But to count as hyperbolic it has to be larger in size than ε₂ in both, and no such range is 0.05 eV wide. Within that stretch it comes nearest at 5.20 eV, where ε is 1.2 + 6.2i across c and −1.4 + 5.4i along c.", "The remaining notes are on the crystal's structure and ground state.", "The crystal lies 21 meV per atom above another structure of this formula, one built by analogy with a form of Rh₂AgZn₃, in space group Cmmm."]}, "run_times": {"this_property": ["r²SCAN single point with independent-particle optics (6 atoms, 726 k-points, 363-point k-mesh for the optics, 83 bands, k·p interpolation between the k-points): 57 s on 4 vCPUs (Intel Xeon)."]}}